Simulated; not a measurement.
{"formula": "LaZn3As3", "space_group": "P6_3/mmc", "property": "orbital make-up of the electronic states", "method": {"name": "r²SCAN, with Löwdin's projections of the states", "program": "our DFT code", "known_error": "In our tests on 61 crystals, our DFT code and VASP agreed within 0.05 eV on a centre and 1 point on a share nine times in ten, but another choice of orbitals often changes a share by 10 to 60% of itself, and typically moves a centre by 0.1 eV, or by 0.3 for an early metal's d and 0.7 for a metal's p."}, "notes": ["Our DFT code projects the states on free atoms' orbitals, made orthogonal by Löwdin's method, and our own script averages over energy, so counts and shares are approximate.", "A shell's centre is the mean energy of the middle 80% of its filled states, over all its element's atoms, and its marks are the means around their 10% and 90% points. Its count includes its share of the bonds, so a formally empty shell has one too.", "In our tests against measurement (in arXiv:1505.05245 and arXiv:2007.11150), r²SCAN put the d states of Zn and Cd 1.6 to 3.2 eV too high.", "Energies are from the valence-band top, and states are counted down to −12 eV, or −17 for La 5d, Zn 3d, As 4s and As 4p. A shell may have gaps between its marks, so its centre is a mean and needn't be a level. Weight in a distant band can pull a mark far out, and the centre too.", "The shares of the highest filled and the lowest empty state are means over any states that are degenerate with them. Those within 0.3 eV can differ, since a flatter band nearby can outweigh that state.", "The rest of the states lies in shells that aren't named, such as most elements' outer s, or in no orbital, as between the atoms. Most metals' empty p shells aren't projected on, so their neighbours' counts and shares take in part of that weight.", "The d shell of La is wide enough to take in part of the neighbours' states, so its weight in the filled states can be too high.", "The f shell of La is empty in the free atom, so its count is mixed in from other states, and its weight in the filled states depends much on the projection."], "caution": "The crystal's structure or ground state is in some doubt; see the notes after the results.", "values": {"filled_shells": {"La 5d": {"electrons_per_atom": 2.0, "centre_eV": null, "lower_mark_eV": null, "upper_mark_eV": -1.5}, "La 4f": {"electrons_per_atom": 0.2, "centre_eV": -1.9, "lower_mark_eV": -5.4, "upper_mark_eV": -0.8}, "Zn 3d": {"electrons_per_atom": 10.0, "centre_eV": -7.39, "lower_mark_eV": -7.7, "upper_mark_eV": -6.9}, "As 4s": {"electrons_per_atom": 1.7, "centre_eV": -11.05, "lower_mark_eV": -11.7, "upper_mark_eV": -7.2}, "As 4p": {"electrons_per_atom": 4.4, "centre_eV": -2.8, "lower_mark_eV": -5.6, "upper_mark_eV": -1.1}}, "shares_within_0.3_eV_of_the_valence_band_top_percent": {"As 4p": 83, "Zn 3d": 6, "La 4f": 3, "La 5d": 2, "the rest": 6}, "shares_within_0.3_eV_of_the_conduction_band_bottom_percent": {"La 5d": 64, "As 4p": 19, "La 4f": 2, "As 4s": 2, "Zn 3d": 1, "the rest": 11}, "shares_of_the_highest_filled_state_percent": {"As 4p": 85, "Zn 3d": 6, "La 4f": 4, "the rest": 5}, "shares_of_the_lowest_empty_state_percent": {"La 5d": 69, "As 4p": 16, "As 4s": 3, "Zn 3d": 1, "the rest": 11}}, "structure": {"cell": {"a": 4.186, "c": 20.756}, "sites": [["La", "2a", 0, 0, 0], ["Zn", "2c", "1/3", "2/3", 0.25], ["Zn", "4f", "1/3", "2/3", 0.6303], ["As", "2d", "1/3", "2/3", 0.75], ["As", "4f", "1/3", "2/3", 0.0891]], "relaxed_in": "r²SCAN", "starting_structure": "a guess, made by putting other elements into another crystal's structure, and relaxing or resizing it with learned potentials"}, "ground_state": {"method": "r²SCAN", "program": "our DFT code", "energy_above_hull_meV_per_atom": 11, "magnetic_order": "none"}, "notes_on_the_results": {"notes": ["Part of La 5d lies far down, among the s bands, which pull its lower mark down to −10.2 eV, and can pull its centre too, which comes out at −3.57 eV, so neither is given as a value.", "The remaining notes are on the crystal's structure and ground state.", "The crystal lies 11 meV per atom above another structure of this formula, one built by analogy with a form of PuZn₃As₃, in space group R-3.", "Another structure of this formula, a measured one (COD 4326722) in space group Pnma, lies 8 meV per atom below the crystal.", "In r²SCAN, a gap as narrow as this crystal's is often half the real one, or less."]}, "run_times": {"this_property": ["Our DFT code, r²SCAN single point with density of states (14 atoms, 192 k-points, 675-point k-mesh for the density of states): 20 s on 16 vCPUs (AMD EPYC)."]}}